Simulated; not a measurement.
{"formula": "Y2Fe2Si2B", "space_group": "C2/m", "property": "magnetic moments under pressure", "method": {"name": "r²SCAN, from cells of slightly less and more volume with the shape and atoms relaxed, at 0 K", "program": "dft", "known_error": "In our tests of r²SCAN on three strongly magnetic metals, the net moment's fall with pressure was within 12% of the measured one in two of them, but three times too small in YFe₂, and in 29 crystals whose d ln m/d ln V was 1 or more, another meta-GGA found no magnetic order in half, and typically differed by a factor of two in the rest."}, "notes": ["The remaining notes are on the crystal's structure and ground state.", "r²SCAN puts the magnetic metals Cr, Fe and Co too low in energy beside many of their compounds, so one that has been made can seem unstable, most of all where that element is among its competing phases.", "r²SCAN can give a metal moments that are too large, or that the real one lacks, and can choose the wrong order."], "structure": {"cell": {"a": 10.48, "b": 4.038, "c": 6.84, "beta": 129.22}, "sites": [["Y", "4i", 0.4404, 0, 0.1791], ["Fe", "4i", 0.2089, 0, 0.3159], ["Si", "4i", 0.1657, 0, 0.6059], ["B", "2a", 0, 0, 0]], "relaxed_in": "r²SCAN", "starting_structure": "a calculated one, made by putting other elements into a structure from the Materials Project or the Crystallography Open Database and relaxing it with the learned potential PET-OMat"}, "values": {"log_moment_slope_with_log_volume": 4.57, "hydrostatic_bulk_modulus_GPa": 100}, "ground_state": {"method": "r²SCAN", "program": "dft", "energy_above_hull_meV_per_atom": 46, "magnetic_order": "antiferromagnetic"}, "notes_on_the_results": {"notes": ["With 2% less and more volume (steps of 0.02 in ln V), and the shape and atoms relaxed, in the same magnetic order, the pressure changes by +2.09 and −1.92 GPa, which is a bulk modulus of 100 GPa. Each 1% of volume changes a by 0.41%, b by 0.25% and c by 0.32%, and the angles too.", "The integral of the spin density's size, which is 0.47 μB per atom, changes by −9.84% when squeezed and by +8.42% when stretched, so d ln m/d ln V is 4.57."]}, "run_times": {"this_property": ["r²SCAN relaxation in a fixed cell, 7 runs (7 atoms, 768 k-points, spin-polarised): from 29 s (2 steps) to 42 s (4 steps) on 16 vCPUs (AMD EPYC), summing to 4.2 min."]}}